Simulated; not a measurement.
{"formula": "Sb2SeS2", "space_group": "Pnma", "property": "Raman spectrum", "method": {"name": "harmonic modes at Γ, from force constants by displacements in r²SCAN+rVV10, and Born charges and Raman tensors by perturbation theory in r²SCAN, with Placzek's formula for a powder's areas at 532 nm and 300 K, off resonance", "program": "The DFT code, with our own scripts for the modes, their symmetries and their areas", "known_error": "In our tests on 40 insulators, half of 110 measured Raman lines were met within 1.4%, and nine in ten within 7%; none of those crystals had an imaginary mode at Γ."}, "notes": ["Strongest means of largest area. Widths aren't calculated, and a narrow line may stand taller.", "A mode whose frequency is imaginary or zero has no Raman strength.", "Only a few kinds of bond are examined in naming a mode's motion, so it may also stretch others.", "A negative frequency is an imaginary one.", "The values leave out spin–orbit coupling.", "The remaining notes are on the crystal's structure and ground state.", "Without spin–orbit coupling, a narrow gap in r²SCAN+rVV10 of a compound of Sb, Te, Hg or Tl can be too wide as well as too narrow."], "caution": "Some of these results are doubtful; see the notes after them.", "structure": {"cell": {"a": 8.658, "b": 5.49, "c": 11.823}, "sites": [["Sb", "4c", 0.138, 0.25, 0.2345], ["Sb", "4c", 0.1504, 0.25, 0.9054], ["Se", "4c", 0.3411, 0.25, 0.0732], ["S", "4c", 0.3635, 0.25, 0.7662], ["S", "4c", 0.4018, 0.25, 0.3962]], "relaxed_in": "r²SCAN+rVV10", "starting_structure": "a calculated one from the Alexandria database"}, "values": {"lines_allowed_by_symmetry": 30, "strongest_line_cm-1": null, "strongest_line_percent_of_area": null, "strongest_line_efficiency_1e-9_per_cm_per_sr": null, "total_efficiency_1e-9_per_cm_per_sr": null, "lines": [{"frequency_cm-1": -112, "symmetry": "B1g", "area_percent_of_strongest": null, "kinetic_energy_and_motion": "S 61%, Sb 39%; stretches Sb–S"}, {"frequency_cm-1": -107, "symmetry": "B3g", "area_percent_of_strongest": null, "kinetic_energy_and_motion": "S 66%, Sb 33%; stretches Sb–S"}, {"frequency_cm-1": -39, "symmetry": "B3g", "area_percent_of_strongest": null, "kinetic_energy_and_motion": "Sb 51%, S 35%; stretches Sb–S"}, {"frequency_cm-1": -8, "symmetry": "B1g", "area_percent_of_strongest": null, "kinetic_energy_and_motion": "S 73%, Se 20%; stretches Sb–S"}, {"frequency_cm-1": 37, "symmetry": "Ag", "area_percent_of_strongest": null, "kinetic_energy_and_motion": "Sb 54%, Se 29%, S 17%"}, {"frequency_cm-1": 47, "symmetry": "Ag", "area_percent_of_strongest": null, "kinetic_energy_and_motion": "Sb 85%"}, {"frequency_cm-1": 49, "symmetry": "B1g", "area_percent_of_strongest": null, "kinetic_energy_and_motion": "Sb 82%, Se 17%"}, {"frequency_cm-1": 54, "symmetry": "B2g", "area_percent_of_strongest": null, "kinetic_energy_and_motion": "Sb 69%, Se 30%"}, {"frequency_cm-1": 62, "symmetry": "B3g", "area_percent_of_strongest": null, "kinetic_energy_and_motion": "Se 78%"}, {"frequency_cm-1": 64, "symmetry": "B1g", "area_percent_of_strongest": null, "kinetic_energy_and_motion": "Se 58%, S 30%; stretches Sb–S"}, {"frequency_cm-1": 69, "symmetry": "Ag", "area_percent_of_strongest": null, "kinetic_energy_and_motion": "Sb 63%, Se 34%"}, {"frequency_cm-1": 77, "symmetry": "B2g", "area_percent_of_strongest": null, "kinetic_energy_and_motion": "Sb 55%, Se 34%"}, {"frequency_cm-1": 84, "symmetry": "B3g", "area_percent_of_strongest": null, "kinetic_energy_and_motion": "Sb 60%, S 31%"}, {"frequency_cm-1": 89, "symmetry": "B2g", "area_percent_of_strongest": null, "kinetic_energy_and_motion": "Sb 69%, S 27%"}, {"frequency_cm-1": 97, "symmetry": "B2g", "area_percent_of_strongest": null, "kinetic_energy_and_motion": "Sb 68%, S 30%"}, {"frequency_cm-1": 100, "symmetry": "Ag", "area_percent_of_strongest": null, "kinetic_energy_and_motion": "S 52%, Sb 44%"}, {"frequency_cm-1": 103, "symmetry": "B1g", "area_percent_of_strongest": null, "kinetic_energy_and_motion": "Sb 60%, S 36%"}, {"frequency_cm-1": 107, "symmetry": "B3g", "area_percent_of_strongest": null, "kinetic_energy_and_motion": "S 53%, Sb 47%"}, {"frequency_cm-1": 111, "symmetry": "B2g", "area_percent_of_strongest": null, "kinetic_energy_and_motion": "S 80%, Sb 15%"}, {"frequency_cm-1": 117, "symmetry": "Ag", "area_percent_of_strongest": null, "kinetic_energy_and_motion": "Sb 57%, S 41%"}, {"frequency_cm-1": 155, "symmetry": "Ag", "area_percent_of_strongest": null, "kinetic_energy_and_motion": "S 95%"}, {"frequency_cm-1": 162, "symmetry": "B2g", "area_percent_of_strongest": null, "kinetic_energy_and_motion": "S 77%, Sb 19%"}, {"frequency_cm-1": 188, "symmetry": "B2g", "area_percent_of_strongest": null, "kinetic_energy_and_motion": "Se 63%, Sb 30%; stretches Sb–Se"}, {"frequency_cm-1": 192, "symmetry": "Ag", "area_percent_of_strongest": null, "kinetic_energy_and_motion": "Se 56%, Sb 28%, S 17%; stretches Sb–Se"}, {"frequency_cm-1": 217, "symmetry": "Ag", "area_percent_of_strongest": null, "kinetic_energy_and_motion": "Se 47%, Sb 34%, S 18%; stretches Sb–Se"}, {"frequency_cm-1": 223, "symmetry": "Ag", "area_percent_of_strongest": null, "kinetic_energy_and_motion": "S 59%, Se 24%, Sb 17%; stretches Sb–S"}, {"frequency_cm-1": 225, "symmetry": "B2g", "area_percent_of_strongest": null, "kinetic_energy_and_motion": "Se 52%, Sb 43%; stretches Sb–Se"}, {"frequency_cm-1": 273, "symmetry": "B2g", "area_percent_of_strongest": null, "kinetic_energy_and_motion": "S 86%; stretches Sb–S"}, {"frequency_cm-1": 285, "symmetry": "Ag", "area_percent_of_strongest": null, "kinetic_energy_and_motion": "S 84%; stretches Sb–S"}, {"frequency_cm-1": 307, "symmetry": "B2g", "area_percent_of_strongest": null, "kinetic_energy_and_motion": "S 78%, Sb 19%; stretches Sb–S"}], "optical_modes_by_where_symmetry_allows_them": {"Raman": "10Ag + 5B1g + 10B2g + 5B3g", "infrared": "9B1u + 4B2u + 9B3u", "neither Raman nor infrared": "5Au"}, "mean_electronic_permittivity": 19.2}, "ground_state": {"method": "r²SCAN+rVV10", "program": "dft", "energy_above_hull_meV_per_atom": 89, "magnetic_order": "none"}, "notes_on_the_results": {"notes": ["In r²SCAN+rVV10 the least direct gap is only 0.63 eV, under our limit of 0.7 eV, below which a response of third order depends strongly on the gap, and may not be converged. So the lines' areas are unsettled, and nothing that rests on them counts as a value.", "Its lines under 50 cm⁻¹ aren't counted among the strongest, in the shares or in the efficiencies. They lie close to the laser's own line, and their areas go nearly as the inverse square of an unsure frequency. As calculated, and in percent of the strongest line above 50 cm⁻¹, those areas are under 1 at 37, 15 at 47 and 86 at 49 cm⁻¹.", "By the unsettled areas, the line of largest area above 50 cm⁻¹, at 285 cm⁻¹ and of symmetry Ag, has an efficiency of 226555 × 10⁻⁹ per cm and steradian, and 29% of the area of all the lines above 50 cm⁻¹. Together, they have 789727 × 10⁻⁹ per cm and steradian.", "The line at 64 cm⁻¹ is 69% as strong as the strongest, so the calculation's error could make them change places.", "In the vibration at 285 cm⁻¹, with the largest move of an atom taken as 0.1 Å, the first-order changes of length include −0.01 to +0.12 Å for Sb–S (2.47 to 2.78 Å long, and changing most at 2.47).", "For the three strongest lines above 50 cm⁻¹ by the unsettled areas, the sites with at least 15% of the kinetic energy are: S1 (80%) in the Ag line at 285 cm⁻¹; Se (58%) and S2 (25%) in the B1g line at 64 cm⁻¹; S2 (56%) and Se (24%) in the Ag line at 223 cm⁻¹. An element's sites are numbered in the structure's order.", "With a least direct gap of only 0.63 eV in r²SCAN+rVV10, the Raman strengths are rough, and in our test a gap of 1.2 eV gave ZnO the wrong strongest line. They grow fast as a gap narrows, so any error in the gap shows in them, and a laser of 2.33 eV that is near the real gap, or above it, gives other strengths, by resonance.", "An imaginary frequency means that in r²SCAN+rVV10 the crystal would distort along that vibration. Moving the atoms along the vibration at 112i cm⁻¹ would lower the space group to P2_1/c.", "An imaginary mode, B2u at 107i cm⁻¹, isn't Raman-active, and so isn't among the lines.", "Its harmonic spectrum, by frozen waves, has a mode of 111i cm⁻¹ at Γ, so the crystal may distort at 0 K, and all of this is for the undistorted structure.", "The remaining notes are on the crystal's structure and ground state.", "Another structure of this formula, one built by analogy with a form of Sb₂Te₂Se, in space group R-3m, whose strongest bonds, judged by their lengths, form layers, lies 13 meV per atom below the crystal."]}, "run_times": {"this_property": ["r²SCAN+rVV10 finite-difference Γ-point phonons with their ground state (20 atoms, 80 k-points): 6.5 min on 16 vCPUs (AMD EPYC).", "r²SCAN DFPT permittivity and Born charges with their ground state (20 atoms, 80 k-points, 400-point k-mesh for the density and further k-points of its own for the field's response): 3.2 min on 16 vCPUs (AMD EPYC).", "r²SCAN DFPT Raman tensors and χ⁽²⁾ with their ground state (20 atoms, 30 k-points, 260-point k-mesh for the density and further k-points of its own for the field's response): 2.1 h on 16 vCPUs (AMD EPYC).", "Together these used 36 vCPU-hours."]}}